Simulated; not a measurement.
{"formula": "C7H10N2O6", "space_group": "P2_1", "property": "spin–orbit splittings at the band edges", "method": {"name": "r²SCAN with spin–orbit coupling", "program": "dft", "known_error": "In our tests on 11 semiconductors with no atom heavier than tellurium, r²SCAN's split-off energies were typically 5% under the measured ones (in Carrier and Wei, arXiv:cond-mat/0403409), while its gaps are usually too narrow, and its spin splittings have had only one test against measurement (Sakano et al., arXiv:1205.3005)."}, "notes": ["The bands, and so the gap, were made self-consistent with spin–orbit coupling, with no atom moved.", "Coordinates of k are in the reciprocal axes of the conventional cell.", "The remaining notes are on the crystal's structure and ground state.", "In a crystal of molecules, the gap in r²SCAN+rVV10 was typically 35 to 45% narrower than by G₀W₀ in our tests."], "values": {"r²SCAN_gap_without_the_coupling_eV": 5.04, "r²SCAN_gap_with_the_coupling_eV": 5.04, "valence_top_at": "zone-boundary point k = (0, 0, 0.5)", "conduction_bottom_at": "Γ", "valence_spin_splitting_meV": 0, "valence_spin_splitting_coefficient_α_eV_Å": "under 0.05", "conduction_spin_splitting_meV": 0, "conduction_spin_splitting_coefficient_α_eV_Å": "under 0.05"}, "structure": {"cell": {"a": 7.554, "b": 6.656, "c": 8.882, "beta": 102.47}, "sites": [["C", "2a", 0.0229, 0, 0.2094], ["C", "2a", 0.0697, 0.3015, 0.7632], ["C", "2a", 0.2009, 0.9551, 0.161], ["C", "2a", 0.2492, 0.3492, 0.7209], ["C", "2a", 0.317, 0.8628, 0.673], ["C", "2a", 0.4108, 0.4808, 0.33], ["C", "2a", 0.4319, 0.4846, 0.1818], ["H", "2a", 0.0201, 0.1749, 0.561], ["H", "2a", 0.0644, 0.5794, 0.887], ["H", "2a", 0.0962, 0.2169, 0.8719], ["H", "2a", 0.1744, 0.1603, 0.3711], ["H", "2a", 0.1811, 0.8044, 0.6376], ["H", "2a", 0.2976, 0.5247, 0.378], ["H", "2a", 0.3374, 0.8947, 0.9111], ["H", "2a", 0.3427, 0.5346, 0.0776], ["H", "2a", 0.4019, 0.8962, 0.4649], ["H", "2a", 0.489, 0.4585, 0.7951], ["O", "2a", 0.0485, 0.1184, 0.3445], ["O", "2a", 0.0419, 0.6894, 0.3541], ["O", "2a", 0.1913, 0.881, 0.0307], ["O", "2a", 0.2744, 0.3149, 0.5921], ["O", "2a", 0.3451, -0.0008, 0.2585], ["O", "2a", 0.3688, 0.4312, 0.8327], ["N", "2a", 0.3981, 0.9104, 0.817], ["N", "2a", 0.4319, 0.9028, 0.5827]], "relaxed_in": "r²SCAN+rVV10", "starting_structure": "a measured one from the Crystallography Open Database"}, "ground_state": {"method": "r²SCAN+rVV10", "program": "dft", "energy_above_hull_meV_per_atom": 189, "magnetic_order": "none"}, "notes_on_the_results": {"notes": ["Without the coupling, neither edge is a threefold level that lies clear of the other bands, so no split-off energy is given.", "Spins at the valence edge: the band's two branches lie within 1 meV of each other. Near the zone-boundary point k = (0, 0, 0.5) they have no splitting that is linear in k, or one with a coefficient under 0.05 eV Å.", "Spins at the conduction edge: the band's two branches lie within 1 meV of each other. Near Γ they have no splitting that is linear in k, or one with a coefficient under 0.05 eV Å."]}, "run_times": {"this_property": ["r²SCAN single point, 2 runs (50 atoms): 15 s (24 k-points) and 21 s (90 k-points) on 16 vCPUs (Intel Xeon).", "r²SCAN single point with band energies, 2 runs (50 atoms, 24 k-points): 14 s (bands at 21 k-points) and 46 s (bands at 74 k-points) on 16 vCPUs (Intel Xeon).", "r²SCAN+SOC single point with band energies (50 atoms, 24 k-points, with a search for the band edges over many further k-points): 2.4 min on 16 vCPUs (Intel Xeon).", "Together these used 63 vCPU-minutes."]}}